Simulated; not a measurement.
{"formula": "ScPdSi", "space_group": "Pnma", "property": "Bader charges", "method": {"name": "r²SCAN, with Bader's analysis of the density", "program": "our DFT code", "known_error": "In our tests on over 100 crystals, our DFT code's and VASP's mean charges of an element differed by 0.01 e in the median, and by about 0.3 e at most, in perchlorates, where our DFT code's match a calculation with all the electrons."}, "notes": ["A Bader charge is not an oxidation state: in a salt it's usually smaller, and in an alloy it also counts how the atoms share the space.", "Our own script averages the atoms' charges, and gives any maximum of the density on a bond between two like atoms of a non-metal or metalloid to those atoms.", "Electrons between the atoms, as in an electride, count as an atom's unless the density has a maximum there."], "structure": {"cell": {"a": 6.574, "b": 4.069, "c": 7.415}, "sites": [["Sc", "4c", 0.0087, 0.25, 0.1939], ["Pd", "4c", 0.1709, 0.25, 0.5729], ["Si", "4c", 0.2829, 0.25, 0.8928]], "relaxed_in": "r²SCAN", "starting_structure": "a calculated one from the Materials Project"}, "values": {"mean_charges_e": {"Sc": 1.62, "Pd": -1.19, "Si": -0.43}, "mean_basin_volumes_Å3": {"Sc": 10.9, "Pd": 20.8, "Si": 17.8}}, "ground_state": {"method": "r²SCAN", "program": "our DFT code", "energy_above_hull_meV_per_atom": 0, "magnetic_order": "none"}, "run_times": {"this_property": ["Our DFT code, r²SCAN single point with Bader charges (12 atoms, 450 k-points): 42 s on 4 vCPUs (AMD EPYC)."]}}